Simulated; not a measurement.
{"formula": "La3Zn8Al3", "space_group": "Immm", "property": "plasma frequency and Fermi velocity", "method": {"name": "r²SCAN", "program": "The DFT code and BoltzTraP2 26.3.1", "known_error": "In our tests on 28 metals, its plasma frequencies missed the measured ones by 13% in the median and were mostly too high, most of all in the magnets Fe and FeSn, at 1.7 and 2.6 times the measured."}, "notes": ["BoltzTraP2 interpolated the bands from 901 irreducible k-points. The sums over the Fermi surface are at 300 K, without spin–orbit coupling. The plasma frequency is Drude's, unscreened. All electrons are taken to have one mean free path λ, which isn't calculated. Correlations that make electrons heavier are left out."], "structure": {"cell": {"a": 4.385, "b": 9.638, "c": 13.079}, "sites": [["La", "2a", 0, 0, 0], ["La", "4i", 0, 0, 0.3047], ["Zn", "8l", 0, 0.2756, 0.1386], ["Zn", "8l", 0, 0.3638, 0.3385], ["Al", "2d", 0.5, 0, 0.5], ["Al", "4h", 0, 0.2114, 0.5]], "relaxed_in": "r²SCAN", "starting_structure": "a calculated one from the Alexandria database"}, "values": {"plasma_frequency_eV": 3.35, "rms_fermi_velocity_1e5_m_per_s": 3.95, "resistivity_times_mean_free_path_1e-16_ohm_m2": 19.0, "lowest_plasma_frequency_eV": 2.75, "highest_plasma_frequency_eV": 3.81, "resistivity_times_mean_free_path_along_best_axis_1e-16_ohm_m2": 14.7, "resistivity_times_mean_free_path_along_worst_axis_1e-16_ohm_m2": 25.1}, "ground_state": {"method": "r²SCAN", "program": "dft", "energy_above_hull_meV_per_atom": 60, "magnetic_order": "none"}, "notes_on_the_results": {"notes": ["The plasma frequency is 3.81 eV along a, 3.39 along b and 2.75 along c, with a root mean square of 3.35. On their own k-mesh, these sums have 0.54 states per eV and atom at the Fermi level.", "The resistivity times λ is 14.7 × 10⁻¹⁶ Ω m² along a, 20.0 along b and 25.1 along c, with a harmonic mean of 19.0."]}, "run_times": {"this_property": ["r²SCAN single point with band energies, 7 runs (14 atoms, 160 k-points): from 12 s (bands at 54 k-points) to 43 s (bands at 901 k-points) on 16 vCPUs, summing to 3.1 min.", "BoltzTraP2, band interpolation and Boltzmann transport, 4 runs (14 atoms): from 3 s (7 bands, 54 irreducible k-points) to 7 s (8 bands, 901 irreducible k-points) on 4 vCPUs (AMD EPYC), summing to 18 s.", "Together these used 51 vCPU-minutes."]}}